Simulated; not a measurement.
{"formula": "MgTaIr2", "space_group": "Pmmm", "property": "orbital make-up of the electronic states", "method": {"name": "r²SCAN, with Löwdin's projections of the states", "program": "our DFT code", "known_error": "In our tests on 61 crystals, our DFT code and VASP agreed within 0.05 eV on a centre and 1 point on a share nine times in ten, but another choice of orbitals often changes a share by 10 to 60% of itself, and typically moves a centre by 0.1 eV, or by 0.3 for an early metal's d and 0.7 for a metal's p."}, "notes": ["Our DFT code projects the states on free atoms' orbitals, made orthogonal by Löwdin's method, and our own script averages over energy, so counts and shares are approximate.", "A shell's centre is the mean energy of the middle 80% of its filled states, over all its element's atoms, and its marks are the means around their 10% and 90% points. Its count includes its share of the bonds, so a formally empty shell has one too.", "Energies are from the Fermi level, and states are counted down to −12 eV, or −17 for Ta 5d. A shell may have gaps between its marks, so its centre is a mean and needn't be a level. Weight in a distant band can pull a mark far out, and the centre too.", "Densities of states are of both spins, and are converged to about 5%, except beside narrow peaks and in dips. Those at the Fermi level are averaged over about 0.1 eV, so beside a steep edge they take in its tail.", "The rest of the states lies in shells that aren't named, such as most elements' outer s, or in no orbital, as between the atoms. Most metals' empty p shells aren't projected on, so their neighbours' counts and shares take in part of that weight.", "These states are calculated without spin–orbit coupling, which would split Ir 5d and Ta 5d."], "caution": "The crystal's structure or ground state is in some doubt; see the notes after the results.", "structure": {"cell": {"a": 2.98, "b": 3.459, "c": 6.022}, "sites": [["Mg", "1a", 0, 0, 0], ["Ta", "1c", 0, 0, 0.5], ["Ir", "2t", 0.5, 0.5, 0.2537]], "relaxed_in": "r²SCAN", "starting_structure": "a calculated one from the Alexandria database"}, "values": {"filled_shells": {"Ta 5d": {"electrons_per_atom": 3.9, "centre_eV": -3.93, "lower_mark_eV": -6.1, "upper_mark_eV": -0.9}, "Ir 5d": {"electrons_per_atom": 8.1, "centre_eV": -3.45, "lower_mark_eV": -5.5, "upper_mark_eV": -1.6}}, "states_at_the_fermi_level_per_eV_per_atom": 0.46, "mean_states_per_eV_per_atom_in_ranges_from_the_fermi_level": {"−1.5 to 0 eV": 0.39, "−0.3 to 0 eV": 0.43, "0 to 0.3 eV": 0.43, "0 to 1.5 eV": 0.65}, "shares_at_the_fermi_level_percent": {"Ta 5d": 45, "Ir 5d": 37, "the rest": 17}, "states_at_the_fermi_level_per_eV_per_atom_of_its_element": {"Ta 5d": 0.84, "Ir 5d": 0.34}}, "ground_state": {"method": "r²SCAN", "program": "our DFT code", "energy_above_hull_meV_per_atom": 52, "magnetic_order": "none"}, "notes_on_the_results": {"notes": ["Within 1.5 eV of the Fermi level the density of states, per eV and atom and averaged over about 0.1 eV, is highest (1.02) at +1.05 eV. Within 1.5 eV of the Fermi level it is lowest (0.29) at −0.95 eV.", "The remaining notes are on the crystal's structure and ground state.", "The crystal lies 52 meV per atom above another structure of this formula, one from OQMD in space group I4/mmm."]}, "run_times": {"this_property": ["Our DFT code, r²SCAN single point with density of states (4 atoms, 720 k-points, 4,598-point k-mesh for the density of states): 64 s on 4 vCPUs (Intel Xeon)."]}}